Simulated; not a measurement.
{"formula": "HgCd2S3", "space_group": "Cmc2_1", "property": "point defect", "of": {"defect": "Li on Hg's site"}, "method": {"name": "DD-RSH-CAM supercell at one k-point, with the atoms held where r²SCAN+rVV10 left them after a search in PBEsol, and corrected for its size", "program": "VASP 6.6.1, with our DFT code for the band gap and the permittivities, and pydefect 0.10.1 for the correction", "known_error": "Four deep acceptors' levels were 0.4 to 1.2 eV deeper than measured."}, "notes": ["Charges from +1 to −1 were calculated, in a supercell of 48 atoms whose images lie 9.9 Å apart. There, at one mean-value k-point, away from Γ, VASP relaxed ten defect structures with PBEsol, and then, with r²SCAN+rVV10, the best at each charge that the defect held. A relaxation stops, often at its first step in the second functional, once it is predicted to gain under 4 meV more in the first or 8 meV in the second, and that gain is counted. One that runs out of steps may have up to 50 meV left. The size correction (after Kumagai and Oba) uses a static permittivity of 11.0 to 12.2 by axis.", "This Li has no valence electron left to give once the defect's charge is −1, so at +1 the further holes are on the host's atoms. Only the nearest neighbours are listed, so longer bonds may be left out.", "The remaining notes are on the crystal's structure and ground state.", "Without spin–orbit coupling, a narrow gap in r²SCAN+rVV10 of a compound of Sb, Te, Hg or Tl can be too wide as well as too narrow."], "values": {"host_band_gap_eV": 2.06, "stable_charges": [1, -1], "transition_levels": [{"charges": "+1/-1", "above_valence_band_eV": 0.54, "below_conduction_band_eV": 1.52}]}, "structure": {"cell": {"a": 12.447, "b": 7.189, "c": 6.767}, "sites": [["Hg", "4a", 0, 0.1678, 0], ["Cd", "8b", 0.1669, 0.3331, 0.4997], ["S", "4a", 0, 0.1683, 0.6216], ["S", "8b", 0.1679, 0.3351, 0.125]], "relaxed_in": "r²SCAN+rVV10", "starting_structure": "a calculated one from the Alexandria database"}, "ground_state": {"method": "r²SCAN+rVV10", "program": "our DFT code", "energy_above_hull_meV_per_atom": 17, "magnetic_order": "none"}, "notes_on_the_results": {"notes": ["VASP then ran DD-RSH-CAM on two of the defect's structures and on the perfect cell, with the atoms held. Those are the states that were stable in r²SCAN or might become so, and the hybrid hasn't tested any other charge. The valence-band top is the perfect cell's highest level, moved by r²SCAN's step from its k-point to the true top, and the gap of 2.1 eV is DD-RSH-CAM's by our DFT code. These values leave out spin–orbit coupling, which narrows the ground state's gap by 0.02 eV. DD-RSH-CAM's share of exact exchange falls from 100% at short range to 16% at long range, which is the inverse of the crystal's electronic permittivity, and is half way between at 0.4 Å.", "As the Fermi level rises through the gap, the defect's charge goes from +1 to −1. (+1/−1) lies 0.54 eV above the valence-band top and 1.52 eV below the conduction-band bottom. It takes more than one electron at once (negative U), and there the charge 0 lies 0.47 eV higher by a hydrogen-like estimate.", "Counting from the valence-band top, the study from r²SCAN+rVV10's energies, in HSE06's gap of 1.6 eV, has (+1/−1) at 0.07 eV. That puts (+1/−1) 1.54 eV below HSE06's conduction-band bottom.", "At a charge of −1, it has 4 S at 2.44 Å, where Hg had 4 S at 2.56 Å. At a charge of +1, it has 4 S at 2.28 to 2.40 Å, where Hg had 4 S at 2.56 Å, and lies 0.5 Å off the site, and 2 S atoms have moved 1.0 to 1.1 Å off their sites, and two S have formed a bond of 2.11 Å."]}, "run_times": {"this_property": ["Our DFT code, r²SCAN DFPT permittivity and Born charges with their ground state (12 atoms, 96 k-points, 336-point k-mesh for the density and further k-points of its own for the field's response): 2.5 min on 16 vCPUs (AMD EPYC).", "Our DFT code, RPA@r²SCAN dielectric matrix at one q-point with its ground state (12 atoms, 4 k-points, 1,263 empty bands, 150 eV screening cutoff): 70 s on 16 vCPUs (Intel Xeon).", "Our DFT code, DD-RSH-CAM single point (12 atoms, 64 k-points): 2.5 min on 16 vCPUs (Intel Xeon).", "Our DFT code, r²SCAN single point, 2 runs (12 atoms): 9 s (36 k-points) and 24 s (128 k-points) on 4 vCPUs (AMD EPYC).", "Our DFT code, r²SCAN single point with band energies, 2 runs (12 atoms, 36 k-points): 11 s (bands at 4 k-points) and 29 s (bands at 55 k-points) on 4 vCPUs (AMD EPYC).", "Our DFT code, HSE06 single point (12 atoms, 64 k-points): 2.5 min on 16 vCPUs (Intel Xeon).", "Our DFT code, r²SCAN single point with band energies (12 atoms, 64 k-points, bands at 4 k-points): 25 s on 4 vCPUs (Intel Xeon).", "Our DFT code, r²SCAN DFPT Γ-point phonons, permittivity and Born charges with their ground state (12 atoms, 96 k-points, 336-point k-mesh for the density and further k-points of its own for the field's response): 4.8 min on 16 vCPUs (Intel Xeon).", "pydefect, finite-size charge corrections, 11 runs: 2 s each on 4 vCPUs, summing to 22 s.", "Its runs, timed or not, include those on the perfect crystal, and the semilocal search for the defect's structures."]}}